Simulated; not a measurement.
{"property": "binding of a point defect to a dislocation", "host": "ZnO", "host_structure": "wurtzite", "dislocation": "threading edge (a-type) dislocation", "burgers_vector": "1/3⟨11-20⟩, 3.24 Å long", "line": "[0001]", "glide_plane": "{1-100}", "form": "8 ring (rings as seen along the line)", "defect": "N in place of O", "series": ["Substitutes for O, and its vacancy, at the threading edge (a-type) dislocation (8 ring) in ZnO, by defect", "N in place of O at the dislocations of ZnO, by dislocation"], "definition": "The defect's energy in the perfect crystal less that at its best place found at the core, each over the same cell without it, so that a positive value means attraction. The defect is defined by the atoms added and removed, and may take any shape. The main value has the Fermi level at the middle of each method's own gap, and on each side the charge that HSE06 makes stable there, among those found. The cores' own bands keep their filling.", "cell": "A periodic cell of 680 atoms, 10.4 Å long along the line, has two straight dislocations of opposite sign. Each lies 18 Å from the nearest other, and the cell was strained to cancel its mean stress, except along the line. One dislocation takes the defect.", "method": "Plane-wave PAW DFT in our DFT code, at 0 K, with no vibrations or spin–orbit coupling. Every run has a cutoff of 330 eV (the middle of its fade, and below the program's default for many elements) and Gaussian smearing of 0.01 eV. r²SCAN relaxed the structures, at its own lattice. The values in HSE06 and a dielectric-dependent r²SCAN hybrid (23.0% exact exchange, which is 1/ε∞ in r²SCAN) are single points on those. Each supercell's energy follows our DFT code's search for lower electronic states, magnetic ones included. The reference is a perfect supercell of 672 atoms with the same length along the line. Forces are under 0.02 eV/Å, at the k-point (¼, ¼, ¼). Charged cells have Kumagai and Oba's correction, with r²SCAN's static permittivity (a mean of 9.1), and the two cells are aligned by the potential at the atoms farthest from the cores. A charge counts only where our own test finds its carriers bound to the defect, and not spread through the cell or along a core. A carrier that only a hybrid's own relaxation would trap is missed.", "search": "At the core the learned potential PET-MAD made 62 relaxations, from unlike sites and from random leaps. At each charge of the main search another learned potential relaxed 42 starts. DFT relaxed 26 structures: the lowest of those and some sites picked for their strain or bonding, and at other charges its own lowest and some with a bond opened. The perfect crystal was searched likewise, with 14 in DFT, some from forms that were found in another supercell.", "known_errors": "This kind of calculation missed its small check against measurements. In Si, r²SCAN binds neutral O 44% and neutral B 90% more strongly than measured, and neutral Au 53% more weakly, though measurements average over sites. A weaker check of sites, mostly against images of nitride alloys, passed with 9 of 10: in eight cases in GaN, AlN and diamond (four from one experiment) r²SCAN puts the solute on the observed side of the core, as its size alone would, and in GaN it picks the dislocation that gathers more Al, but not the one that gathers more Mg. Binding energies in other hosts, and the charge levels, are unchecked. In 15 repeats, a cell with 1.8 times the atoms changed r²SCAN's binding by 0.025 eV (3%) on average, and by up to 0.08 eV (20%) for a charged dopant in GaAs. In 5, a longer line changed it by 0.016 eV (1%) on average. In 29 random cases, two searches from different seeds, one twice as wide and neither with exchanges of atoms, gave main values within 0.05 eV in 25. For a vacancy and an interstitial in SiC they differed by 0.6 and 0.7 eV (19 and 66%). In 6 cases the energy at some charge differed by over 0.1 eV, so the other charges and the levels are less sure. On 67 bindings in 14 semiconductors, r²SCAN in VASP differed by 0.024 eV (2%) on average, and at most by 0.18 eV (43%), for Cu in InP. That leaves out five in which VASP ended in another spin state, and those in which it gave no value. In 58 tests of r²SCAN, PBEsol and RPBE on small cells, these settings gave forces within 0.5% of those at 600 eV with the default cores.", "doubts": ["Some of these results are doubtful; see the notes after them."], "charge": {"at_the_core": 2, "in_the_perfect_crystal": 0}, "binding_energy_eV": {"r²SCAN": -0.26, "HSE06": 0.72, "dielectric-dependent r²SCAN hybrid": 0.77}, "agreement": "They disagree on the sign. They span 1.03 eV, or 177% of their mean size.", "by_charge": {"+3": {"r²SCAN at the core": "1 O at 1.26 Å, 2.0 μB", "r²SCAN in the perfect crystal": "1 O at 1.26 Å, 2.0 μB, and metastable, as freeing carriers to a band gains 1.71 eV"}, "+2": {"r²SCAN at the core": "1 O + 1 Zn at 1.38–1.97 Å, 1.0 μB", "r²SCAN in the perfect crystal": "1 O + 1 Zn at 1.39–1.93 Å, 1.0 μB, and metastable, as freeing carriers to a band gains 1.53 eV"}, "+1": {"r²SCAN at the core": "1 O at 1.58 Å, 0.0 μB", "r²SCAN in the perfect crystal": "4 Zn at 1.95–1.97 Å, 1.9 μB", "binding_eV": {"r²SCAN": 0.64, "HSE06": 1.89}}, "0": {"r²SCAN at the core": "5 Zn at 2.10–2.19 Å, 1.0 μB", "r²SCAN in the perfect crystal": "4 Zn at 1.95–1.96 Å, 1.0 μB", "binding_eV": {"r²SCAN": 0.41, "HSE06": 0.43}}, "−1": {"r²SCAN at the core": "5 Zn at 2.01–2.12 Å, 0.0 μB", "r²SCAN in the perfect crystal": "4 Zn at 1.91 Å, 0.0 μB", "binding_eV": {"r²SCAN": 0.71, "HSE06": 0.77}}}, "charge_levels": {"about": "Transitions between the charges that count, in eV above the perfect crystal's valence edge, so with no shallow, hydrogen-like ones. HSE06 has only the charges that r²SCAN makes stable, or nearly so, in or near its gap, at the core or in the crystal. The core's are given only within the window in which the clean core stays neutral, as judged by the clean array's bands and by opening or forming a bond to trap two carriers, with like trials of one.", "r²SCAN": {"crystal's_gap": 1.26, "in_the_perfect_crystal": {"0/−1": 0.63}, "window": [0.18, 1.19], "at_the_core": {"+2/0": 0.3, "0/−1": 0.33}, "binding_eV_with_the_Fermi_level_at_the_window's_ends": [0.66, 0.71]}, "HSE06": {"crystal's_gap": 2.54, "in_the_perfect_crystal": {"+3/0": 0.4, "0/−1": 1.38}, "window": [0.21, 2.45], "at_the_core": {"+3/+2": 1.01, "+2/−1": 1.29}, "binding_eV_with_the_Fermi_level_at_the_window's_ends": [3.09, 0.77]}}, "by_place": {"about": "r²SCAN's binding at each unlike place that it relaxed, with the charge −1 there and in the perfect crystal. It leaves out 2 where the defect didn't hold that charge or the other dislocation changed, which may be lower.", "columns": ["x from the core's middle (Å)", "y", "the clean site's volume (% over the crystal's)", "nearest atoms", "binding (eV)"], "rows": [[1.4, 1.5, 8.7, "5 Zn at 2.01–2.12 Å", 0.71], [13.5, 3.1, 0.0, "4 Zn at 1.91–1.92 Å", -0.01, "between the dislocations"], [1.2, -1.3, -6.1, "4 Zn at 1.86–1.91 Å", -0.02], [-0.2, 0.1, -1.1, "5 Zn at 1.89–2.20 Å", -0.12]]}, "structures_in_r²SCAN": {"about": "Of the main states. Atoms are given in Å from the guest, with z along the line, and at the core y normal to {1-100}. The crystal's nearest neighbours are 1.97 Å apart. A Löwdin charge depends on its basis, and suits only a comparison of the two places.", "clean_core": {"period_ang": 5.21, "in_5.21_ang_of_line": {"rings_of_3_4_5_or_7_atoms": {}, "atoms_without_their_four_usual_neighbours": {"O bonded to 3 Zn": 1, "Zn bonded to 3 O": 1}}, "shortest_and_longest_bonds_ang": {"Zn–O": [1.86, 2.1]}, "least_and_greatest_bond_angle_deg": [86, 135]}, "at_the_core": {"ang_from_the_core's_middle": 2.2, "side": "away from the extra half-plane (stretched)", "clean_site's_Voronoi_volume_percent_over_the_crystal's": 1.8, "clean_site's_neighbours": {"Zn": 4}, "electron's_potential_energy_at_the_clean_site_over_the_far_atoms'_eV": 0.11, "nearest_atoms": "1 O + 1 Zn at 1.38–1.97 Å", "ang_off_its_site": 0.64, "host_atoms_that_moved_over_0.3_bonds": 2, "Lowdin_charge_e": -0.64, "moment_added_to_the_cell_muB": 1.0, "guest's_Hirshfeld_moment_muB": 0.64, "charge_correction_eV": 0.19, "atoms": ["N 0.00 0.00 0.00", "O -0.88 0.42 0.97", "Zn 1.71 -0.48 0.85", "Zn -0.54 0.37 -1.87", "Zn -0.52 2.52 0.95", "O 1.03 -0.79 -2.60", "Zn -2.73 -0.39 1.02", "O 2.25 -2.27 0.15", "O 1.49 -0.46 2.84", "O 3.27 0.56 0.23", "O -0.48 2.26 -2.42", "O 1.22 3.11 0.23", "Zn -0.51 0.41 3.31", "O -2.36 -0.38 -2.44", "Zn -0.27 -2.25 -2.72"]}, "in_the_perfect_crystal": {"nearest_atoms": "4 Zn at 1.95–1.96 Å", "ang_off_its_site": 0.0, "host_atoms_that_moved_over_0.3_bonds": 0, "Lowdin_charge_e": -1.4, "moment_added_to_the_cell_muB": 1.0, "guest's_Hirshfeld_moment_muB": 0.48, "relaxation_volume_from_the_cell's_pressure_ang3": 0.2, "atoms": ["N 0.00 0.00 0.00", "Zn -0.06 -1.86 0.59", "Zn 1.58 0.99 0.59", "Zn -1.58 0.92 0.70", "Zn 0.06 -0.03 -1.96", "O -1.57 0.91 -2.58", "O 1.62 0.95 2.58", "O -0.01 -1.87 2.58", "O -3.21 0.01 0.02", "O 3.21 0.02 0.00", "Zn 0.00 0.00 3.21", "O -1.61 2.78 0.02", "O 1.59 -2.80 0.00", "O 0.00 -1.89 -2.64", "O 1.64 0.95 -2.64", "O -1.64 0.95 2.66", "O -1.65 -2.85 -0.01", "O 1.64 2.86 -0.01"]}}, "notes_on_the_results": {"doubts": ["r²SCAN's value is between the two unlike charges that HSE06 makes stable. Between its own stable charges it's 0.70 eV."]}, "run_times": ["r²SCAN relaxation of the host alone in the dipole's cell, with a search for lower electronic states, in our DFT code (680 atoms): 58 s on one H100.", "a search of a defect's sites and shapes, with the learned potential PET-MAD, 2 runs (672 to 680 atoms): 179 to 191 s each on 16 vCPUs (AMD EPYC, Intel Xeon).", "r²SCAN relaxation of the defect in the dipole's cell, with a search for lower electronic states, in our DFT code, 26 runs (680 atoms): 42 to 577 s each on one H100.", "relaxations with a learned potential, and not DFT, 10 runs (672 to 680 atoms): 5 to 28 s each on one shared H100.", "r²SCAN relaxation of the host after the guest has left, in the dipole's cell, with a search for lower electronic states, in our DFT code, 7 runs (680 atoms): 41 to 58 s each on one H100.", "HSE06 single point of the defect in the dipole's cell, with a search for lower electronic states, in our DFT code, 5 runs (680 atoms): 89 to 170 s each on one H100.", "HSE06 single point of the host alone in the dipole's cell, with a search for lower electronic states, in our DFT code (680 atoms): 89 s on one H100.", "r²SCAN relaxation of carriers that the clean core traps, in the dipole's cell, with a search for lower electronic states, in our DFT code, 9 runs (680 atoms): 41 to 124 s each on one H100.", "dielectric-dependent r²SCAN hybrid single point of the defect in the dipole's cell, with a search for lower electronic states, in our DFT code (680 atoms): 126 s on one H100.", "dielectric-dependent r²SCAN hybrid single point of the host alone in the dipole's cell, with a search for lower electronic states, in our DFT code (680 atoms): 114 s on one H100.", "r²SCAN relaxation of the host alone in the perfect supercell, with a search for lower electronic states, in our DFT code (672 atoms): 620 s on 32 vCPUs (AMD EPYC).", "r²SCAN relaxation of the defect in the perfect supercell, with a search for lower electronic states, in our DFT code, 6 runs (672 atoms): 725 to 10,427 s each on 32 vCPUs (AMD EPYC).", "r²SCAN relaxation of the defect in the perfect supercell, with a search for lower electronic states, in our DFT code, 8 runs (672 atoms): 51 to 224 s each on one H100.", "HSE06 single point of the defect in the perfect supercell, with a search for lower electronic states, in our DFT code, 2 runs (672 atoms): 160 to 237 s each on one H100.", "HSE06 single point of the host alone in the perfect supercell, with a search for lower electronic states, in our DFT code (672 atoms): 86 s on one H200.", "HSE06 single point of the defect in the perfect supercell, with a search for lower electronic states, in our DFT code, 2 runs (672 atoms): 85 to 139 s each on one H200.", "dielectric-dependent r²SCAN hybrid single point of the defect in the perfect supercell, with a search for lower electronic states, in our DFT code (672 atoms): 251 s on one H200.", "dielectric-dependent r²SCAN hybrid single point of the host alone in the perfect supercell, with a search for lower electronic states, in our DFT code (672 atoms): 106 s on one H200."]}